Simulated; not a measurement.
{"property": "binding of a point defect to a dislocation", "host": "ZnO", "host_structure": "wurtzite", "dislocation": "perfect basal screw dislocation", "burgers_vector": "1/3⟨11-20⟩, 3.24 Å long", "line": "⟨11-20⟩", "form": "shuffle set, in the middle of a six-membered ring (rings as seen along the line)", "defect": "interstitial Li", "series": ["Interstitials at the perfect basal screw dislocation (shuffle set) in ZnO, by defect", "Interstitial Li at the dislocations of ZnO, by dislocation"], "definition": "The defect's energy in the perfect crystal less that at its best place found at the core, each over the same cell without it, so that a positive value means attraction. The defect is defined by the atoms added and removed, and may take any shape. The main value has the Fermi level at the middle of each method's own gap, and on each side the charge that HSE06 makes stable there, among those found. The cores' own bands keep their filling.", "cell": "A periodic cell of 576 atoms, 12.9 Å long along the line, has two straight dislocations of opposite sign. Each lies 16 Å from the nearest other, and the cell was strained to cancel its mean stress, except along the line. They were begun undissociated, and the cell is too small for widely split partials. One dislocation takes the defect.", "method": "Plane-wave PAW DFT in our DFT code, at 0 K, with no vibrations or spin–orbit coupling. Every run has a cutoff of 330 eV (the middle of its fade, and below the program's default for many elements) and Gaussian smearing of 0.01 eV. r²SCAN relaxed the structures, at its own lattice. The values in HSE06 and a dielectric-dependent r²SCAN hybrid (23.0% exact exchange, which is 1/ε∞ in r²SCAN) are single points on those. Each supercell's energy follows our DFT code's search for lower electronic states, magnetic ones included. The reference is a perfect supercell of 576 atoms with the same length along the line. Forces are under 0.02 eV/Å, at the k-point (¼, ¼, ¼). Charged cells have Kumagai and Oba's correction, with r²SCAN's static permittivity (a mean of 9.1), and the two cells are aligned by the potential at the atoms farthest from the cores. A charge counts only where our own test finds its carriers bound to the defect, and not spread through the cell or along a core. A carrier that only a hybrid's own relaxation would trap is missed.", "search": "At the core the learned potential PET-MAD made 96 relaxations, from unlike hollows and other places and from random leaps. At each charge of the main search another learned potential relaxed 76 starts. In 40 more in all, the interstitial had changed places with a near atom. DFT relaxed 10 structures: the lowest of those, and at other charges its own lowest, and some for their likeness to the crystal's best. The perfect crystal was searched likewise, with 2 in DFT.", "known_errors": "This kind of calculation missed its small check against measurements. In Si, r²SCAN binds neutral O 44% and neutral B 90% more strongly than measured, and neutral Au 53% more weakly, though measurements average over sites. A weaker check of sites, mostly against images of nitride alloys, passed with 9 of 10: in eight cases in GaN, AlN and diamond (four from one experiment) r²SCAN puts the solute on the observed side of the core, as its size alone would, and in GaN it picks the dislocation that gathers more Al, but not the one that gathers more Mg. Binding energies in other hosts, and the charge levels, are unchecked. In 15 repeats, a cell with 1.8 times the atoms changed r²SCAN's binding by 0.025 eV (3%) on average, and by up to 0.08 eV (20%) for a charged dopant in GaAs. In 5, a longer line changed it by 0.016 eV (1%) on average. In 29 random cases, two searches from different seeds, one twice as wide and neither with exchanges of atoms, gave main values within 0.05 eV in 25. For a vacancy and an interstitial in SiC they differed by 0.6 and 0.7 eV (19 and 66%). In 6 cases the energy at some charge differed by over 0.1 eV, so the other charges and the levels are less sure. On 67 bindings in 14 semiconductors, r²SCAN in VASP differed by 0.024 eV (2%) on average, and at most by 0.18 eV (43%), for Cu in InP. That leaves out five in which VASP ended in another spin state, and those in which it gave no value. In 58 tests of r²SCAN, PBEsol and RPBE on small cells, these settings gave forces within 0.5% of those at 600 eV with the default cores.", "charge": {"at_the_core": 1, "in_the_perfect_crystal": 1}, "binding_energy_eV": {"r²SCAN": 0.12, "HSE06": 0.14, "dielectric-dependent r²SCAN hybrid": 0.14}, "agreement": "All find attraction. They span 0.02 eV, or 15% of their mean size.", "by_charge": {"+1": {"r²SCAN at the core": "4 O + 1 Zn at 1.87–2.29 Å, 0.0 μB", "r²SCAN in the perfect crystal": "3 O at 1.91–1.92 Å, 0.0 μB", "binding_eV": {"r²SCAN": 0.12, "HSE06": 0.14}}, "0": {"r²SCAN at the core": "leaves electrons in a band", "r²SCAN in the perfect crystal": "leaves electrons in a band"}}, "charge_levels": {"about": "Transitions between the charges that count, in eV above the perfect crystal's valence edge, so with no shallow, hydrogen-like ones. HSE06 has only the charges that r²SCAN makes stable, or nearly so, in or near its gap, at the core or in the crystal. The core's are given only within the window in which the clean core stays neutral, as judged by the clean array's bands and by opening a bond to trap two carriers, with like trials of one.", "r²SCAN": {"crystal's_gap": 1.26, "in_the_perfect_crystal": "none found", "window": [0.01, 1.19], "at_the_core": "none found", "binding_eV_with_the_Fermi_level_at_the_window's_ends": [0.12, 0.12]}, "HSE06": {"crystal's_gap": 2.54, "in_the_perfect_crystal": "none found", "window": [0.03, 2.46], "at_the_core": "none found", "binding_eV_with_the_Fermi_level_at_the_window's_ends": [0.14, 0.14]}}, "by_place": {"about": "r²SCAN's binding at each unlike place that it relaxed, with the charge +1 there and in the perfect crystal.", "columns": ["x from the core's middle (Å)", "y", "the clean site's volume (% over the crystal's)", "nearest atoms", "binding (eV)"], "rows": [[2.6, 0.3, -0.4, "4 O + 1 Zn at 1.87–2.29 Å", 0.12], [0.0, 2.8, -0.1, "4 O + 2 Zn at 1.91–2.37 Å", 0.09], [-2.8, -2.3, -0.5, "4 O + 2 Zn at 1.92–2.38 Å", 0.07], [2.8, -2.3, -1.2, "3 O + 1 Zn at 1.89–2.35 Å", 0.04], [-5.7, 0.3, -0.6, "4 O + 1 Zn at 1.88–2.33 Å", -0.03]]}, "structures_in_r²SCAN": {"about": "Of the main states. Atoms are given in Å from the guest, with z along the line, and at the core y normal to (0001). The crystal's nearest neighbours are 1.97 Å apart. An interstitial's clean site is the six nearest atoms of the clean cell. A Löwdin charge depends on its basis, and suits only a comparison of the two places.", "clean_core": {"period_ang": 3.24, "in_6.47_ang_of_line": {"rings_of_3_4_5_or_7_atoms": {}, "atoms_without_their_four_usual_neighbours": {}}, "shortest_and_longest_bonds_ang": {"Zn–O": [1.96, 2.06]}, "least_and_greatest_bond_angle_deg": [88, 132]}, "at_the_core": {"ang_from_the_core's_middle": 2.6, "clean_site's_Voronoi_volume_percent_over_the_crystal's": -0.4, "electron's_potential_energy_at_the_clean_site_over_the_far_atoms'_eV": -0.03, "nearest_atoms": "4 O + 1 Zn at 1.87–2.29 Å", "host_atoms_that_moved_over_0.3_bonds": 0, "Lowdin_charge_e": 0.66, "moment_added_to_the_cell_muB": 0.0, "charge_correction_eV": 0.1, "atoms": ["Li 0.00 0.00 0.00", "O -1.72 0.73 0.03", "O 1.01 0.68 1.47", "O 0.95 0.71 -1.62", "O -0.66 -1.74 0.81", "Zn 1.27 -1.42 1.26", "Zn -1.87 -1.29 -0.79", "Zn -0.90 1.50 -1.70", "Zn -0.83 1.47 1.79", "Zn 2.07 1.44 -0.09", "Zn 1.10 -1.26 -2.14", "O 2.05 -1.82 -0.49", "O -0.77 -1.82 -2.37", "Zn -1.71 -1.19 2.49"]}, "in_the_perfect_crystal": {"nearest_atoms": "3 O at 1.91–1.92 Å", "host_atoms_that_moved_over_0.3_bonds": 0, "Lowdin_charge_e": 0.67, "moment_added_to_the_cell_muB": 0.0, "charge_correction_eV": 0.09, "atoms": ["Li 0.00 0.00 0.00", "O -1.77 0.72 0.00", "O 0.89 0.72 -1.54", "O 0.89 0.72 1.54", "Zn 1.01 -1.32 1.74", "Zn 1.01 -1.33 -1.74", "Zn -2.01 -1.32 0.00", "Zn -0.99 1.48 -1.71", "Zn -0.99 1.48 1.71", "Zn 1.98 1.48 0.00", "O -0.91 -1.80 1.58", "O -0.91 -1.80 -1.58", "O 1.83 -1.80 0.00"]}}, "run_times": ["r²SCAN relaxation of the host alone in the dipole's cell, with a search for lower electronic states, in our DFT code (576 atoms): 30 s on one H100.", "a search of a defect's sites and shapes, with the learned potential PET-MAD, 2 runs (576 atoms): 462 to 704 s each on 16 vCPUs (AMD EPYC 9755).", "r²SCAN relaxation of the defect in the dipole's cell, with a search for lower electronic states, in our DFT code, 10 runs (577 atoms): 29 to 45 s each on one H100.", "relaxations with a learned potential, and not DFT, 10 runs (577 atoms): 6 to 24 s each on one shared H100.", "HSE06 single point of the defect in the dipole's cell, with a search for lower electronic states, in our DFT code, 2 runs (577 atoms): 65 s each on one H100.", "HSE06 single point of the host alone in the dipole's cell, with a search for lower electronic states, in our DFT code (576 atoms): 65 s on one H100.", "r²SCAN relaxation of carriers that the clean core traps, in the dipole's cell, with a search for lower electronic states, in our DFT code, 4 runs (576 atoms): 35 to 72 s each on one H100.", "dielectric-dependent r²SCAN hybrid single point of the defect in the dipole's cell, with a search for lower electronic states, in our DFT code (577 atoms): 96 s on one H100.", "dielectric-dependent r²SCAN hybrid single point of the host alone in the dipole's cell, with a search for lower electronic states, in our DFT code (576 atoms): 84 s on one H100.", "r²SCAN relaxation of the host alone in the perfect supercell, with a search for lower electronic states, in our DFT code (576 atoms): 26 s on one H100.", "r²SCAN relaxation of the defect in the perfect supercell, with a search for lower electronic states, in our DFT code, 2 runs (577 atoms): 38 to 41 s each on one H100.", "HSE06 single point of the defect in the perfect supercell, with a search for lower electronic states, in our DFT code (577 atoms): 63 s on one H100.", "HSE06 single point of the host alone in the perfect supercell, with a search for lower electronic states, in our DFT code (576 atoms): 68 s on one H100.", "dielectric-dependent r²SCAN hybrid single point of the defect in the perfect supercell, with a search for lower electronic states, in our DFT code (577 atoms): 85 s on one H100.", "dielectric-dependent r²SCAN hybrid single point of the host alone in the perfect supercell, with a search for lower electronic states, in our DFT code (576 atoms): 78 s on one H100."]}